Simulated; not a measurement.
{"formula": "Ac2Hg3O6", "space_group": "C2/m", "property": "orbital make-up of the electronic states", "method": {"name": "r²SCAN, with Löwdin's projections of the states", "program": "our DFT code", "known_error": "In our tests on 61 crystals, our DFT code and VASP agreed within 0.05 eV on a centre and 1 point on a share nine times in ten, but another choice of orbitals often changes a share by 10 to 60% of itself, and typically moves a centre by 0.1 eV, or by 0.3 for an early metal's d and 0.7 for a metal's p."}, "notes": ["Our DFT code projects the states on free atoms' orbitals, made orthogonal by Löwdin's method, and our own script averages over energy, so counts and shares are approximate.", "A shell's centre is the mean energy of the middle 80% of its filled states, over all its element's atoms, and its marks are the means around their 10% and 90% points. Its count includes its share of the bonds, so a formally empty shell has one too.", "What a shell has below the lowest energy that is counted, as in the 2s bands of N, O and F, is left out, so its count can be short.", "Energies are from the valence-band top, and states are counted down to −12 eV, or −17 for Hg 5d. A shell may have gaps between its marks, so its centre is a mean and needn't be a level. Weight in a distant band can pull a mark far out, and the centre too.", "The shares of the highest filled and the lowest empty state are means over any states that are degenerate with them. Those within 0.3 eV can differ, since a flatter band nearby can outweigh that state.", "The d shell of Ac is wide enough to take in part of the neighbours' states, so its weight in the filled states can be too high.", "The f shell of Ac is empty in the free atom, so its count is mixed in from other states, and its weight in the filled states depends much on the projection.", "These states are calculated without spin–orbit coupling, which would split Hg 5d.", "The remaining notes are on the crystal's structure and ground state.", "The gap in r²SCAN is typically 20 to 30% too narrow, by our tests."], "caution": "Some of these results are doubtful; see the notes after them.", "structure": {"cell": {"a": 15.284, "b": 4.09, "c": 6.743, "beta": 92.5}, "sites": [["Hg", "2a", 0, 0, 0], ["Hg", "4i", 0.3303, 0, 0.9136], ["Ac", "4i", 0.1335, 0, 0.5641], ["O", "4i", 0.0188, 0, 0.2916], ["O", "4i", 0.3073, 0, 0.6217], ["O", "4i", 0.3474, 0, 0.205]], "relaxed_in": "r²SCAN", "starting_structure": "a calculated one from the Alexandria database"}, "values": {"filled_shells": {"Hg 5d": {"electrons_per_atom": 9.6, "centre_eV": -6.16, "lower_mark_eV": -6.7, "upper_mark_eV": -4.6}, "Ac 6d": {"electrons_per_atom": 1.1, "centre_eV": -2.28, "lower_mark_eV": -5.5, "upper_mark_eV": -0.7}, "Ac 5f": {"electrons_per_atom": 0.5, "centre_eV": -1.75, "lower_mark_eV": -5.0, "upper_mark_eV": -0.4}, "O 2p": {"electrons_per_atom": 4.9, "centre_eV": -1.58, "lower_mark_eV": -4.7, "upper_mark_eV": -0.3}}, "shares_within_0.3_eV_of_the_valence_band_top_percent": {"O 2p": 86, "Hg 5d": 7, "Ac 5f": 2, "Ac 6d": 2, "the rest": 3}, "shares_within_0.3_eV_of_the_conduction_band_bottom_percent": {"O 2p": 27, "Hg 5d": 14, "Ac 6d": 4, "Ac 5f": 1, "the rest": 54}, "shares_of_the_highest_filled_state_percent": {"O 2p": 86, "Hg 5d": 7, "Ac 5f": 1, "the rest": 6}, "shares_of_the_lowest_empty_state_percent": {"O 2p": 24, "Hg 5d": 14, "Ac 6d": 4, "Ac 5f": 1, "the rest": 57}}, "ground_state": {"method": "r²SCAN", "program": "our DFT code", "energy_above_hull_meV_per_atom": 0, "magnetic_order": "none"}, "notes_on_the_results": {"notes": ["The rest of the states lies in shells that aren't named, such as most elements' outer s, or in no orbital, as between the atoms. At the conduction-band bottom it is so large that the named shells are a poor description. Most metals' empty p shells aren't projected on, so their neighbours' counts and shares take in part of that weight."]}, "run_times": {"this_property": ["Our DFT code, r²SCAN single point with density of states (11 atoms, 196 k-points, 1,764-point k-mesh for the density of states): 71 s on 16 vCPUs (Intel Xeon)."]}}